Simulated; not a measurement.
{"formula": "Ti5TaC5", "space_group": "C2/m", "property": "plasma frequency and Fermi velocity", "method": {"name": "r²SCAN", "program": "The DFT code and BoltzTraP2 26.3.1", "known_error": "In our tests on 28 metals, its plasma frequencies missed the measured ones by 13% in the median and were mostly too high, most of all in the magnets Fe and FeSn, at 1.7 and 2.6 times the measured."}, "notes": ["BoltzTraP2 interpolated the bands from 3818 irreducible k-points. The sums over the Fermi surface are at 300 K, without spin–orbit coupling. The plasma frequency is Drude's, unscreened. All electrons are taken to have one mean free path λ, which isn't calculated. Correlations that make electrons heavier are left out."], "values": {"plasma_frequency_eV": 3.26, "rms_fermi_velocity_1e5_m_per_s": 3.72, "resistivity_times_mean_free_path_1e-16_ohm_m2": 18.7, "lowest_plasma_frequency_eV": 3.06, "highest_plasma_frequency_eV": 3.57, "resistivity_times_mean_free_path_along_best_axis_1e-16_ohm_m2": 16.1, "resistivity_times_mean_free_path_along_worst_axis_1e-16_ohm_m2": 20.3}, "structure": {"cell": {"a": 9.733, "b": 4.349, "c": 6.159, "beta": 108.47}, "sites": [["Ti", "2a", 0, 0, 0], ["Ti", "4i", 0.3218, 0, 0.1693], ["Ti", "4i", 0.3289, 0, 0.6536], ["Ta", "2c", 0, 0, 0.5], ["C", "2d", 0, 0.5, 0.5], ["C", "4i", 0.1675, 0, 0.3305], ["C", "4i", 0.1679, 0, 0.8382]], "relaxed_in": "r²SCAN", "starting_structure": "a calculated one from the Alexandria database"}, "ground_state": {"method": "r²SCAN", "program": "dft", "energy_above_hull_meV_per_atom": 26, "magnetic_order": "none"}, "notes_on_the_results": {"notes": ["The plasma frequency is 3.57 eV at 4° from a, 3.12 along b and 3.06 at 4° from the normal to the ab plane, with a root mean square of 3.26.", "The resistivity times λ is 16.1 × 10⁻¹⁶ Ω m² at 5° from a, 20.2 at 5° from the normal to the ab plane and 20.3 along b, with a harmonic mean of 18.7."]}, "run_times": {"this_property": ["r²SCAN single point with band energies, 8 runs (11 atoms, 405 k-points): from 7 s (bands at 429 k-points) to 28 s (bands at 1,909 k-points) on 16 vCPUs (AMD EPYC), summing to 2.0 min.", "BoltzTraP2, band interpolation and Boltzmann transport, 3 runs (11 atoms, 5 bands): from 4 s (164 irreducible k-points) to 7 s (1,171 irreducible k-points) on 4 vCPUs (Intel Xeon), summing to 15 s.", "BoltzTraP2, band interpolation and Boltzmann transport (11 atoms, 5 bands, 3,818 irreducible k-points): 33 s on 32 vCPUs (Intel Xeon).", "Together these used 51 vCPU-minutes."]}}